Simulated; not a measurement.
{"formula": "PtSi3P2", "space_group": "P1", "property": "point defect", "of": {"defect": "Si vacancy", "site": ["Si", "1a", 0.2045, 0.7375, 0.8379]}, "method": {"name": "HSE06 supercell at one k-point, with the atoms held where r²SCAN left them after a search in PBEsol, and corrected for its size", "program": "VASP 6.6.1, with our DFT code for the band gap and the permittivities, and pydefect 0.10.1 for the correction"}, "notes": ["Only the nearest neighbours are listed, so longer bonds may be left out."], "caution": "Some of these results are doubtful; see the notes after them.", "values": {"host_band_gap_eV": 1.02, "further_charges_may_be_stable": true}, "structure": {"cell": {"a": 4.868, "b": 5.502, "c": 8.104, "alpha": 91.51, "beta": 93.48, "gamma": 108.03}, "sites": [["Pt", "1a", 0, 0, 0], ["Pt", "1a", 0.1471, 0.283, 0.442], ["Si", "1a", 0.2045, 0.7375, 0.8379], ["Si", "1a", 0.3245, 0.0389, 0.2457], ["Si", "1a", 0.5012, 0.3092, 0.6743], ["Si", "1a", 0.7083, 0.6155, 0.1107], ["Si", "1a", 0.8134, 0.2471, 0.1961], ["Si", "1a", 0.8156, 0.8932, 0.5152], ["P", "1a", 0.339, 0.403, 0.9203], ["P", "1a", 0.4431, 0.682, 0.3273], ["P", "1a", 0.6423, 0.9778, 0.7593], ["P", "1a", 0.9427, 0.5554, 0.6046]], "relaxed_in": "r²SCAN", "starting_structure": "a calculated one from the Materials Project"}, "ground_state": {"method": "r²SCAN", "program": "our DFT code", "energy_above_hull_meV_per_atom": 0, "magnetic_order": "none"}, "notes_on_the_results": {"notes": ["Charges from +2 to −2 were calculated, in a supercell of 48 atoms whose images lie 9.7 Å apart. There, at one mean-value k-point, away from Γ, VASP relaxed 16 defect structures with PBEsol, and then, with r²SCAN, the best at each charge that the defect held. A relaxation stops, often at its first step in the second functional, once it is predicted to gain under 4 meV more in the first or 8 meV in the second, and that gain is counted. One that runs out of steps may have up to 50 meV left. The size correction (after Kumagai and Oba) uses a static permittivity of 17.3 to 18.7 by axis. Of three sites it is on the one that is lowest at a charge of 0, by 0.04 and 0.22 eV in PBEsol. Its other charges were started only there, and on another site its levels may differ. Of the six sites that Si has, only three were calculated.", "VASP then ran HSE06 on five of the defect's structures and on the perfect cell, with the atoms held. Those are the states that were stable in r²SCAN or might become so, and the hybrid hasn't tested any other charge. The valence-band top is the perfect cell's highest level, moved by r²SCAN's step from its k-point to the true top, and the gap of 1.0 eV is HSE06's by our DFT code. These values leave out spin–orbit coupling, which narrows the ground state's gap by 0.02 eV.", "As the Fermi level rises through the gap, the defect's charge seems to go from +2 to 0, then −1, then −2. (+2/0) lies 0.10 eV above the valence-band top and 0.92 eV below the conduction-band bottom. It takes more than one electron at once, but there the charge +1 lies 0.09 eV higher, so near that a negative U isn't shown. (0/−1) lies 0.45 eV above the valence-band top and 0.57 eV below the conduction-band bottom. (−1/−2) lies 0.81 eV above the valence-band top and 0.20 eV below the conduction-band bottom.", "Counting from the valence-band top, the study from r²SCAN's energies, in the same gap, has (+2/0) at 0.06 eV; (0/−1) at 0.45 eV; (−1/−2) at 0.86 eV.", "At a charge of 0, its 3 nearest P (at first 2.24 to 2.27 Å away) move about 0.2 Å inwards, and its nearest Pt (at first 2.40 Å away) moves about 0.15 Å outwards. At a charge of −1, with one unpaired electron and 56% of the atoms' spin on two P, its 3 nearest P (at first 2.24 to 2.27 Å away) move about 0.15 Å inwards, and its nearest Pt (at first 2.40 Å away) moves about 0.15 Å outwards. At a charge of −2, its 3 nearest P (at first 2.24 to 2.27 Å away) move about 0.15 Å inwards, and its nearest Pt (at first 2.40 Å away) moves about 0.15 Å outwards. At a charge of +2, one P atom nearby moves 1.3 Å towards the site, and then has 2 P at 2.22 to 2.39 Å and 2 Si at 2.35 to 2.59 Å.", "That near the valence-band top, and at so high a charge, (+2/0) may not lie in the gap at all, given the error of the correction for the cell's size. That near the conduction-band bottom, and at so high a charge, (−1/−2) may not lie in the gap at all, given the error of the correction for the cell's size.", "The study in r²SCAN has these doubts, which the hybrid hasn't tested. Two or more of the vacancy's holes can bond the anions around it in many ways, and the search began from few of those. In our tests on cations' vacancies a wider one lowered some states by over 1 eV, and changed the stable charges of 25 of 38, mostly by adding a positive one low in the gap. So at the charges that hold that many holes the energy may be too high, and a stable charge or a level may be missing or wrong. A separate search, for the crystal's doping limits, found this defect lower, with a formation energy at the valence-band top of 2.37 eV at a charge of +1, though perhaps on another site. So a stable charge or a level may be missing or wrong here.", "The remaining notes are on the crystal's structure and ground state.", "At its size, the gap in r²SCAN is typically 20 to 40% too narrow, by our tests, and can be under half the real one."], "on_the_method": {"known_error": "This sort of defect wasn't checked systematically, but donors' levels deeper than 0.1 eV were 0.3 eV from measured ones on average, and anion vacancies' 0.5 eV."}}, "run_times": {"this_property": ["Our DFT code, r²SCAN single point (12 atoms, 48 k-points): 16 s on 4 vCPUs (AMD EPYC).", "Our DFT code, HSE06 single point with band energies (12 atoms, 80 k-points, bands at 7 k-points): 3.8 min on 16 vCPUs (AMD EPYC).", "Our DFT code, r²SCAN single point with band energies (12 atoms, 96 k-points, bands at 4 k-points): 19 s on 4 vCPUs (AMD EPYC).", "Our DFT code, r²SCAN DFPT Γ-point phonons, permittivity and Born charges with their ground state (12 atoms, 120 k-points, further k-points of its own for the field's response): 2.0 min on 16 vCPUs (AMD EPYC).", "pydefect, finite-size charge corrections, 19 runs: 2 to 3 s each on 4 vCPUs (AMD EPYC), summing to 49 s.", "Its runs, timed or not, include those on the perfect crystal, and the semilocal search for the defect's structures."]}}